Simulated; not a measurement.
{"formula": "FeW3(PO4)6", "space_group": "P1", "property": "relaxed structure and formation energy", "method": {"name": "r²SCAN+U (U = 2.5 eV on Fe and 3 eV on W)", "program": "dft", "known_error": "On oxides and halides with a U in our tests, it missed measured formation enthalpies by 0.03 eV per atom and volumes by 1% on average. Its competing phases and elements may have used any of our builds. Put on one zero, their energies agreed within 0.13 meV per atom in nine of ten, but about one magnetic run in fifty ended in another state."}, "notes": ["DFT took every step of the relaxation. No distortion of lower symmetry was looked for, except any that an order of spins or orbitals brings, so the crystal may be unstable against one.", "The values with spin–orbit coupling rest on a further run, with no atom moved and the spins started along c. All the others leave it out.", "The hull is built from a list of measured and predicted phases of these elements, in the same method. Most of those were relaxed by a learned potential and then loosely by DFT, which in a few left the potential's cell as it was.", "The energies of the metals with a U, and of O₂, F₂ and Cl₂, each have a shift that is fitted to measured formation enthalpies.", "A label such as W1 counts that element's sites, in the structure's order.", "The formation energy is relative to Fe's fitted energy, W's fitted energy, black P (measured enthalpies usually start from red P or else from white P, which lies higher) and O₂'s fitted energy.", "The formation energy isn't corrected for spin–orbit coupling.", "The gap in r²SCAN+U may be too narrow, but a U on Mo or W can also open a gap in a crystal that is really a metal.", "The magnetic orders were compared without spin–orbit coupling, which is strong on W, and can change which is lowest.", "r²SCAN+U can choose the wrong magnetic order, or give one to a crystal that really has none.", "With a U, an order of the d orbitals can distort a crystal far more than it really does."], "caution": "Some of these results are doubtful; see the notes after them.", "values": {"formation_energy_eV_per_atom": -2.315, "energy_above_hull_meV_per_atom": 3, "band_gap_eV": 1.43, "gap_is_direct": false, "least_direct_gap_eV": 1.5, "density_g_per_cm3": 4.18, "volume_Å3_per_atom": 13.74, "magnetic_order": "ferrimagnetic", "kind_of_order_is_decided_in_this_method": true, "net_moment_μB_per_formula_unit": 2.0, "band_gap_with_spin_orbit_eV": 1.41, "dimensions_of_bonding": 3, "is_polar": true, "nearest_neighbours_Å": {"P–O": 1.49, "W–O": 1.89, "Fe–O": 1.98}, "neighbours": {"Fe": "6 O at 1.98 to 2.02 Å [FeO₆ octahedron]", "W1, W2 and W3": "6 O at 1.89 to 1.99 Å [WO₆ octahedron, angles 86 to 94°]", "P1, P2, P3, P4, P5 and P6": "4 O at 1.49 to 1.58 Å", "O1, O3, O6, O7, O8, O9, O10, O11, O12, O13, O14, O15, O16, O17, O19, O21, O23 and O24": "1 P at 1.53 to 1.58 Å and 1 W at 1.89 to 1.99 Å (P–O–W 141 to 166°)", "O2, O4, O5, O18, O20 and O22": "1 P at 1.49 to 1.50 Å and 1 Fe at 1.98 to 2.02 Å (P–O–Fe 144 to 151°)"}, "lowest_mixture_of_other_formulas": [{"formula": "WO(PO4)", "space_group": "P2_12_12_1", "share_of_atoms": 0.618, "formation_energy_eV_per_atom": -2.329, "structure_is_from": "the Materials Project"}, {"formula": "FeP3O9", "space_group": "Cc", "share_of_atoms": 0.382, "formation_energy_eV_per_atom": -2.302, "structure_is_from": "the Materials Project"}], "energy_above_that_mixture_meV_per_atom": 3}, "structure": {"cell": {"a": 8.557, "b": 8.57, "c": 8.818, "alpha": 118.71, "beta": 90.03, "gamma": 119.8}, "sites": [["Fe", "1a", 0, 0, 0], ["W", "1a", 0.2133, 0.4262, 0.6469], ["W", "1a", 0.5029, 0.9986, 0.496], ["W", "1a", 0.7132, 0.4202, 0.1384], ["P", "1a", 0.1127, 0.4914, 0.3124], ["P", "1a", 0.3198, 0.2095, 0.8195], ["P", "1a", 0.3873, 0.2086, 0.3151], ["P", "1a", 0.6088, 0.9307, 0.8274], ["P", "1a", 0.8272, 0.9311, 0.3204], ["P", "1a", 0.8892, 0.4962, 0.8181], ["O", "1a", 0.0803, 0.5217, 0.794], ["O", "1a", 0.1156, 0.3176, 0.1526], ["O", "1a", 0.1399, 0.4982, 0.4872], ["O", "1a", 0.1609, 0.0497, 0.8445], ["O", "1a", 0.2143, 0.0482, 0.153], ["O", "1a", 0.2638, 0.7107, 0.3474], ["O", "1a", 0.291, 0.3699, 0.8145], ["O", "1a", 0.3492, 0.3348, 0.4909], ["O", "1a", 0.3578, 0.0952, 0.6437], ["O", "1a", 0.4499, 0.7147, 0.7941], ["O", "1a", 0.4515, 0.0852, 0.3506], ["O", "1a", 0.508, 0.3572, 0.9822], ["O", "1a", 0.5574, 0.3815, 0.3014], ["O", "1a", 0.5567, 0.9311, 0.6573], ["O", "1a", 0.6004, 0.104, 0.9928], ["O", "1a", 0.6331, 0.8876, 0.343], ["O", "1a", 0.7394, 0.2904, 0.6375], ["O", "1a", 0.7968, 0.9612, 0.8471], ["O", "1a", 0.821, 0.7325, 0.2809], ["O", "1a", 0.8538, 0.9688, 0.1702], ["O", "1a", 0.8623, 0.4552, 0.9699], ["O", "1a", 0.8918, 0.6854, 0.8523], ["O", "1a", 0.9181, 0.4651, 0.276], ["O", "1a", 0.9847, 0.1245, 0.5046]], "relaxed_in": "r²SCAN+U (U = 2.5 eV on Fe and 3 eV on W)", "before_relaxation": {"source": "a calculated one from the Materials Project", "space_group": "R3", "cell": {"a": 8.772, "c": 22.001}, "sites": [["Fe", "3a", 0, 0, 0], ["W", "3a", 0, 0, 0.2161], ["W", "3a", 0, 0, 0.5011], ["W", "3a", 0, 0, 0.716], ["P", "9b", 0.0003, 0.2836, 0.107], ["P", "9b", 0.0043, 0.7132, 0.6085], ["O", "9b", 0.0215, 0.8247, 0.5512], ["O", "9b", 0.0269, 0.196, 0.7687], ["O", "9b", 0.0303, 0.2026, 0.0514], ["O", "9b", 0.0311, 0.8329, 0.2681], ["O", "9b", 0.1588, 0.4645, 0.8328], ["O", "9b", 0.1613, 0.4707, 0.1163], ["O", "9b", 0.1612, 0.6953, 0.3319], ["O", "9b", 0.1655, 0.6962, 0.6136]]}}, "notes_on_the_results": {"notes": ["The crystal's relaxation began in space group R3 with 34 atoms in the primitive cell, and didn't keep that symmetry.", "Through its 6 O, Fe shares corners with 6 P. Through its 6 O, each W shares corners with 6 P. Through its 4 O, each P shares corners with 1 Fe and 3 W.", "Another structure of this formula, one from the Materials Project in space group R3, lies 4 meV per atom above the crystal, which counts as a tie, and has nearly the same volume.", "Occupations of the d shells' natural orbitals, out of 1 for each spin, with U = 2.5 eV on Fe and 3 eV on W: Fe, majority 0.99 × 5 and minority 0.20 × 2, 0.09, 0.08 × 2; W1, majority 0.97, 0.35, 0.33, 0.29, 0.28 and minority 0.34, 0.33, 0.25 × 2, 0.19; W2, majority 0.96, 0.35, 0.33, 0.29 × 2 and minority 0.34, 0.33, 0.26, 0.25, 0.19; W3, majority 0.97, 0.36, 0.33, 0.29, 0.28 and minority 0.34, 0.32, 0.25 × 2, 0.19.", "The electrons with a U may settle in several states, and this is the lowest that a search found in this cell. The orbitals with a U have less symmetry than the starting structure, and the atoms were free to follow.", "The band gap is indirect, from the zone-boundary point k = (0.5, 0, −0.5) to the zone-boundary point k = (0, 0.5, 0). Both edges of the gap belong to the minority spin. The least direct gap within one spin lies at a point near k = (0.05, 0.26, 0). Here k is in the reciprocal axes of the conventional cell."]}, "run_times": {"relaxation_and_ground_state": ["The learned potential PET-OMat, first guess at the structure, which DFT may not use (34 atoms): 20 s on 4 vCPUs (Intel Xeon).", "r²SCAN+U single point, 84 runs: from 14 s (34 atoms, 25 k-points, spin-polarised) to 6.0 min (68 atoms, 32 k-points, spin-polarised, light settings) on 16 vCPUs, summing to 75 min.", "r²SCAN+U single point, 3 runs (34 atoms, 16 k-points, light settings): from 16 s to 21 s (spin-polarised) on 4 vCPUs (AMD EPYC), summing to 57 s.", "r²SCAN+U search for the lowest filling of the orbitals, 5 runs (34 atoms, spin-polarised, light settings): from 63 s to 22 min (both of those: 8 k-points) on 4 vCPUs (AMD EPYC), summing to 60 min.", "r²SCAN+U search for the lowest filling of the orbitals (68 atoms, 4 k-points, spin-polarised, light settings): 83 s on 16 vCPUs (AMD EPYC).", "r²SCAN+U relaxation, 24 runs: from 17 s (34 atoms, 50 k-points, 2 steps) to 5.2 min (68 atoms, 12 k-points, spin-polarised, 19 steps) on 16 vCPUs (AMD EPYC), summing to 44 min.", "r²SCAN+U single point, 4 runs (68 atoms, spin-polarised, light settings): from 19 s to 29 s (both of those: 12 k-points) on 16 vCPUs (AMD EPYC), summing to 1.7 min.", "r²SCAN+U single point with band energies, 3 runs (34 atoms, spin-polarised): from 44 s (3×3×3 k-mesh, bands at 19 k-points) to 3.0 min (108 k-points, bands at 120 k-points) on 16 vCPUs (AMD EPYC), summing to 5.9 min.", "r²SCAN+U+SOC single point with band energies (34 atoms, 3×3×3 k-mesh, bands at 19 k-points): 11 min on 16 vCPUs (AMD EPYC).", "Together these used 41 vCPU-hours."]}}